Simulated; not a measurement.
{"formula": "As2S3", "space_group": "P-1", "property": "point defect", "of": {"defect": "Mg on As's site", "site": ["As", "2i", 0.0648, 0.1369, 0.3318]}, "method": {"name": "r²SCAN+rVV10 supercell at one k-point, searched from several starting structures in PBEsol, corrected for its size, and set against HSE06's band edges", "program": "VASP 6.6.1, with our DFT code for the band edges and the permittivity, and pydefect 0.10.1 for the correction", "known_error": "Twenty-four acceptors' levels were 0.26 eV from measured ones on average, and mostly too deep; formation energies were 0.5 eV off for Schottky and Frenkel pairs, nearly all in halides, and a like calculation of neutral oxygen vacancies was 0.8 eV off."}, "notes": ["The remaining notes are on the crystal's structure and ground state.", "A real form can lie above another if it is made at high pressure or temperature. DFT can also misrank two forms, as r²SCAN puts rutile above anatase, and hcp Co above bcc.", "The gap in r²SCAN+rVV10 is typically 20 to 30% too narrow, by our tests."], "caution": "Some of these results are doubtful; see the notes after them.", "structure": {"cell": {"a": 5.759, "b": 8.807, "c": 10.266, "alpha": 77.9, "beta": 76.19, "gamma": 89.85}, "sites": [["As", "2i", 0.0648, 0.1369, 0.3318], ["As", "2i", 0.1881, 0.8271, 0.1626], ["As", "2i", 0.3766, 0.6764, 0.8339], ["As", "2i", 0.3911, 0.3616, 0.6723], ["S", "2i", 0.0543, 0.2759, 0.6262], ["S", "2i", 0.0985, 0.0804, 0.1213], ["S", "2i", 0.2475, 0.4236, 0.881], ["S", "2i", 0.2427, 0.3802, 0.2523], ["S", "2i", 0.311, 0.7761, 0.6228], ["S", "2i", 0.4986, 0.1182, 0.7556]], "relaxed_in": "r²SCAN+rVV10", "starting_structure": "a measured one from the Crystallography Open Database"}, "values": {"host_band_gap_eV": 2.64, "stable_charges": [1, -1], "transition_levels": [{"charges": "+1/-1", "above_valence_band_eV": 0.97, "below_conduction_band_eV": 1.66}], "formation_energy_with_fermi_level_at_valence_band_top_eV": {"+1": 0.8, "-1": 2.75}, "formation_energy_with_fermi_level_in_mid_gap_eV": 1.43, "growth_for_these_energies": {"favours_the_defect": "most", "chemical_potentials_from_elements_at_0_K_eV": {"Mg": -3.38, "As": -0.39}, "in_equilibrium_with": ["solid MgS₂ (structure by analogy)", "solid MgS from the Materials Project"]}}, "ground_state": {"method": "r²SCAN+rVV10", "program": "our DFT code", "energy_above_hull_meV_per_atom": 6, "magnetic_order": "none"}, "notes_on_the_results": {"notes": ["Charges from +1 to −1 were calculated, in a supercell of 60 atoms whose images lie 10.5 Å apart. There, at one mean-value k-point, away from Γ, VASP relaxed ten defect structures with PBEsol, and then, with r²SCAN+rVV10, the best at each charge that the defect held. A relaxation stops, often at its first step in the second functional, once it is predicted to gain under 4 meV more in the first or 8 meV in the second, and that gain is counted. One that runs out of steps may have up to 50 meV left. The size correction (after Kumagai and Oba) uses a static permittivity of 5.6 to 9.5 by axis. Of three sites it is on the one that is lowest at a charge of −1, by 0.13 and 0.16 eV in PBEsol. Its other charges were started only there, and on another site its levels may differ. Of the four sites that As has, only three were calculated.", "Aligned by the mean electrostatic potential, HSE06's valence-band top lies 0.31 eV below r²SCAN+rVV10's, and its conduction-band bottom 0.30 eV above r²SCAN+rVV10's, whose gap is 2.03 eV with the supercell's settings. Unless it is said below, a deep level stays put while those edges move, so its depth changes by that edge's shift.", "The level (+1/−1) takes more than one electron at once (negative U), and there the charge 0 lies 0.31 eV higher with its hole self-trapped (and its self-interaction taken out).", "At a charge of −1, it has 3 S at 2.40 Å, where As had 3 S at 2.28 Å. At a charge of +1, it has 4 S at 2.38 to 2.59 Å, where As had 3 S at 2.28 Å (of which 2 S are now 3.76 to 4.00 Å away), and lies 3.0 Å off the site, and one S atom has moved 1.5 Å towards the defect's site.", "The following capture's numbers are only for information, and aren't settled, since one of its two states is never stable. At a charge of 0 the defect can capture an electron from the conduction-band bottom, which frees 1.98 eV. The atoms then move, by 9.5 amu^½ Å in mass-weighted distance, and give 0.65 eV to phonons, so the emission peaks at 1.33 eV. Of that relaxation, 0.08 eV is the correction for the cell's size, mostly for the ions' polarisation beyond it. The motion and its forces are only those within the cell. By the forces that set off that motion, the phonons' mean energy is 22 meV, and so the Huang–Rhys factor is 29. That makes the band 0.28 eV wide at half its height in the cold, and 0.44 eV at 300 K. The two states' parabolas cross 0.68 eV up, which is the classical barrier to capture without light. Any error in HSE06's gap passes into these energies. This capture is at the level (0/−1), 0.66 eV above the valence-band top and 1.98 eV below the conduction-band bottom. That isn't among the levels above, since the state at a charge of 0 misses being stable by 0.31 eV where it comes nearest. In that state the hole traps itself. It is shared by two S, which close from 3.77 to 3.05 Å and hold 43% and 27% of its orbital.", "With the Fermi level at the valence-band top, the formation energy is 2.09 eV at a charge of 0. By these runs that charge is never stable.", "At a charge of +1 it has moved so far that it is really an interstitial beside a vacancy. This Mg has no valence electron left to give once the defect's charge is −1, so at +1 the further holes are on the host's atoms, some of which may have formed a new bond. Only the nearest neighbours are listed, so longer bonds may be left out. HSE06 often makes so wide a gap too narrow, by a few tenths of an eV or, in the widest, by over 2 eV, so levels may lie further from one edge or both than is given, and one just inside the true gap may be missed. The edges' error also passes into the formation energies of charged states, and of those with a shallow or localised carrier.", "The remaining notes are on the crystal's structure and ground state.", "The crystal lies 6 meV per atom above another structure of this formula, a measured one (COD 9008211) in space group P2_1/c."]}, "run_times": {"this_property": ["Our DFT code, r²SCAN single point (20 atoms, 24 k-points): 14 s on 4 vCPUs (AMD EPYC).", "Our DFT code, r²SCAN single point (20 atoms, 84 k-points): 11 s on 16 vCPUs (AMD EPYC).", "Our DFT code, r²SCAN single point with band energies, 4 runs (20 atoms): from 8 s (24 k-points, bands at 30 k-points) to 17 s (24 k-points, bands at 85 k-points) on 16 vCPUs (AMD EPYC), summing to 44 s.", "Our DFT code, HSE06 single point with band energies (20 atoms, 24 k-points, bands at 3 k-points): 2.2 min on 32 vCPUs (AMD EPYC).", "Our DFT code, r²SCAN DFPT Γ-point phonons, permittivity and Born charges with their ground state (20 atoms, 36 k-points, further k-points of its own for the field's response): 1.7 min on 16 vCPUs (AMD EPYC).", "pydefect, finite-size charge corrections, 15 runs: 2 to 5 s each on 4 vCPUs, summing to 37 s.", "Its runs, timed or not, include those on the perfect crystal, and any on an element, but not those behind its hull of competing phases."]}}